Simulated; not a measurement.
{"formula": "WCrAl", "space_group": "P3m1", "property": "relaxed structure and formation energy", "method": {"name": "r²SCAN", "program": "our DFT code", "known_error": "On magnetic metals in our tests, it missed measured formation enthalpies by 0.08 eV per atom and volumes by 2% on average. Its competing phases and elements may have used any of our builds. Put on one zero, their energies agreed within 0.13 meV per atom in nine of ten, but about one magnetic run in fifty ended in another state."}, "notes": ["A learned potential took the relaxation's first steps, and DFT finished it. No distortion of lower symmetry was looked for, except any that an order of spins or orbitals brings, so the crystal may be unstable against one.", "The values with spin–orbit coupling rest on a further run, with no atom moved and the spins started along c. All the others leave it out. In our tests on six compounds, our DFT code and VASP differed by 0.01 eV per atom on average in the coupling's effect on the formation energy.", "The hull is built from a list of measured and predicted phases of these elements, in the same method. Most of those were relaxed by a learned potential and then loosely by DFT, which in a few left the potential's cell as it was.", "In our tests the cohesive energies of 22 transition metals missed by 0.4 eV per atom on average, and a compound carries its elements' errors in proportion.", "The states at the Fermi level are averaged over about 0.1 eV.", "The formation energy is relative to bcc W, antiferromagnetic bcc Cr and fcc Al.", "Our list of phases has no other structure of this formula, so none was compared.", "r²SCAN puts the magnetic metals Cr, Fe and Co too low in energy beside many of their compounds, so one that has been made can seem unstable, most of all where that element is among its competing phases. In our tests, the formation energies of CoSb, Co₂P, Zr₂Co, HfCo₂, FeGe, FeSi and Cr₃Si lay about 0.1 to 0.2 eV per atom above measured ones, but those of Pt's alloys with Cr or Fe (CrPt₃, FePt, FePt₃ and Fe₃Pt) lay about as far below.", "r²SCAN can give a metal moments that are too large, or that the real one lacks, and can choose the wrong order."], "structure": {"cell": {"a": 4.304, "c": 2.677}, "sites": [["W", "1a", 0, 0, 0], ["Cr", "1b", "1/3", "2/3", 0.2559], ["Al", "1c", "2/3", "1/3", 0.5881]], "relaxed_in": "r²SCAN", "before_relaxation": {"source": "a calculated one from the Alexandria database", "space_group": "P3m1", "cell": {"a": 4.281, "c": 2.677}, "sites": [["W", "1a", 0, 0, 0], ["Cr", "1b", "1/3", "2/3", 0.2512], ["Al", "1c", "2/3", "1/3", 0.5808]]}}, "values": {"formation_energy_eV_per_atom": -0.018, "energy_above_hull_meV_per_atom": 136, "cohesive_energy_eV_per_atom": 5.03, "band_gap_eV": 0.0, "states_at_fermi_level_per_eV_per_atom": 0.09, "unenhanced_sommerfeld_coefficient_mJ_per_K2_per_mol_of_atoms": 0.21, "density_g_per_cm3": 10.16, "volume_Å3_per_atom": 14.32, "magnetic_order": "antiferromagnetic", "kind_of_order_is_decided_in_this_method": true, "net_moment_μB_per_formula_unit": 0.0, "formation_energy_with_spin_orbit_eV_per_atom": -0.005, "band_gap_with_spin_orbit_eV": 0.0, "states_at_fermi_level_with_spin_orbit_per_eV_per_atom": 0.08, "dimensions_of_bonding": 3, "is_polar": true, "nearest_neighbours_Å": {"W–Cr": 2.58, "Cr–Al": 2.64}, "neighbours": {"W": "6 Cr (3 at 2.58 and 3 at 3.18 Å), 2 W at 2.68 Å and 6 Al (3 at 2.72 and 3 at 2.94 Å)", "Cr": "6 W (3 at 2.58 and 3 at 3.18 Å), 6 Al (3 at 2.64 and 3 at 3.06 Å) and 2 Cr at 2.68 Å", "Al": "6 Cr (3 at 2.64 and 3 at 3.06 Å), 2 Al at 2.68 Å and 6 W (3 at 2.72 and 3 at 2.94 Å)"}, "lowest_mixture_of_other_formulas": [{"formula": "CrAl", "space_group": "Pm-3m", "share_of_atoms": 0.667, "formation_energy_eV_per_atom": -0.232, "structure_is_by_analogy": true}, {"formula": "W", "share_of_atoms": 0.333}], "energy_above_that_mixture_meV_per_atom": 136}, "notes_on_the_results": {"notes": ["It has no gap, as the valence and conduction bands overlap, by at least 0.29 eV.", "With spin–orbit coupling it has no gap, as the valence and conduction bands overlap by at least 0.32 eV. Without it there is none, as they overlap by at least 0.29 eV. The two overlaps come from different k-points, so a change in them needn't all be the coupling's."]}, "run_times": {"relaxation_and_ground_state": ["The learned potential PET-OMat, first guess at the structure, which DFT may not use (3 atoms): 8 s on 4 vCPUs (AMD EPYC).", "Our DFT code, r²SCAN single point, 12 runs: from 4 s (3 atoms, 243 k-points, spin-polarised) to 51 s (12 atoms, 243 k-points, spin-polarised, light settings) on 4 vCPUs, summing to 2.6 min.", "Our DFT code, r²SCAN single point, 4 runs (spin-polarised, light settings): from 13 s (6 atoms, 720 k-points) to 50 s (12 atoms, 400 k-points) on 16 vCPUs, summing to 1.7 min.", "Our DFT code, r²SCAN relaxation, 4 runs (3 atoms): from 14 s (1,050 k-points, 7 steps) to 49 s (975 k-points, spin-polarised, 8 steps) on 4 vCPUs (Intel Xeon), summing to 1.8 min.", "Our DFT code, r²SCAN relaxation, 4 runs: from 11 s (6 atoms, 525 k-points, spin-polarised, 6 steps) to 32 s (6 atoms, 400 k-points, spin-polarised, 8 steps) on 16 vCPUs (Intel Xeon), summing to 1.7 min.", "Our DFT code, r²SCAN single point, 2 runs (3 atoms, spin-polarised, light settings): 31 s (1,400 k-points) and 73 s (1,050 k-points) on 4 vCPUs (Intel Xeon).", "Our DFT code, r²SCAN single point (6 atoms, 700 k-points, spin-polarised, light settings): 11 s on 16 vCPUs (Intel Xeon).", "Our DFT code, r²SCAN single point with band energies, 2 runs (6 atoms, 1,152 k-points, spin-polarised): 21 s (bands at 250 k-points) and 22 s (bands at 888 k-points) on 16 vCPUs.", "Our DFT code, r²SCAN single point with band energies (6 atoms, 1,152 k-points, bands at 11 k-points, spin-polarised): 18 s on 4 vCPUs (Intel Xeon).", "Our DFT code, r²SCAN single point with density of states (6 atoms, 288 k-points, 2,304-point k-mesh for the density of states, spin-polarised): 10 s on 16 vCPUs (AMD EPYC).", "Our DFT code, r²SCAN+SOC single point with density of states (6 atoms, 288 k-points, 2,304-point k-mesh for the density of states): 29 s on 16 vCPUs (Intel Xeon).", "Our DFT code, r²SCAN+SOC single point with band energies (6 atoms, 288 k-points, bands at 11 k-points): 25 s on 4 vCPUs (Intel Xeon).", "Together these used 1.8 vCPU-hours."]}}